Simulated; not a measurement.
{"formula": "PdCu5Al2", "space_group": "Pbam", "property": "relaxed structure and formation energy", "method": {"name": "r²SCAN", "program": "dft", "known_error": "On alloys and other crystals with few anions or none in our tests, it missed measured formation enthalpies by 0.05 eV per atom and volumes by 1.5% on average. Its competing phases and elements may have used any of our builds. Put on one zero, their energies agreed within 0.13 meV per atom in nine of ten, but about one magnetic run in fifty ended in another state."}, "notes": ["A learned potential took the relaxation's first steps, and DFT finished it. No distortion of lower symmetry was looked for, except any that an order of spins or orbitals brings, so the crystal may be unstable against one.", "The hull is built from a list of measured and predicted phases of these elements, in the same method. Most of those were relaxed by a learned potential and then loosely by DFT, which in a few left the potential's cell as it was.", "In our tests the cohesive energies of 22 transition metals missed by 0.4 eV per atom on average, and a compound carries its elements' errors in proportion.", "The states at the Fermi level are averaged over about 0.1 eV.", "A label such as Cu1 counts that element's sites, in the structure's order.", "The formation energy is relative to fcc Pd (ferromagnetic in r²SCAN, unlike the real metal; the moments lower that metal by about 10 meV per Pd atom), fcc Cu and fcc Al.", "Our list of phases has no other structure of this formula, so none was compared."], "structure": {"cell": {"a": 5.237, "b": 10.478, "c": 3.647}, "sites": [["Pd", "2a", 0, 0, 0], ["Cu", "2c", 0, 0.5, 0], ["Cu", "4g", 0.0103, 0.2551, 0], ["Cu", "4h", 0.2361, 0.6312, 0.5], ["Al", "4h", 0.2412, 0.876, 0.5]], "relaxed_in": "r²SCAN", "before_relaxation": {"source": "a calculated one from the Alexandria database", "space_group": "Pbam", "cell": {"a": 5.226, "b": 10.493, "c": 3.779}, "sites": [["Pd", "2a", 0, 0, 0], ["Cu", "2c", 0, 0.5, 0], ["Cu", "4g", 0.0157, 0.2558, 0], ["Cu", "4h", 0.2338, 0.632, 0.5], ["Al", "4h", 0.237, 0.8771, 0.5]]}}, "values": {"formation_energy_eV_per_atom": -0.293, "energy_above_hull_meV_per_atom": 41, "cohesive_energy_eV_per_atom": 4.14, "band_gap_eV": 0.0, "states_at_fermi_level_per_eV_per_atom": 0.33, "unenhanced_sommerfeld_coefficient_mJ_per_K2_per_mol_of_atoms": 0.78, "density_g_per_cm3": 7.93, "volume_Å3_per_atom": 12.51, "magnetic_order": "none", "dimensions_of_bonding": 3, "is_polar": false, "nearest_neighbours_Å": {"Cu–Cu": 2.53, "Cu–Al": 2.56, "Pd–Al": 2.57}, "neighbours": {"Pd": "4 Al at 2.57 Å and 8 Cu (2 at 2.62 and 6 at 2.67 Å) [cuboctahedron]", "Cu1": "6 Cu (2 at 2.57 and 4 at 2.60 Å), 4 Al at 2.62 Å and 2 Pd at 2.62 Å [cuboctahedron]", "Cu2": "7 Cu at 2.53 to 2.62 Å, 4 Al (2 at 2.57 and 2 at 2.64 Å) and 1 Pd at 2.67 Å [cuboctahedron]", "Cu3": "6 Cu (2 at 2.53 and 4 at 2.60 Å), 4 Al at 2.56 to 2.68 Å and 2 Pd at 2.67 Å [cuboctahedron]", "Al": "10 Cu at 2.56 to 2.68 Å and 2 Pd at 2.57 Å [cuboctahedron]"}, "shortest_distances_of_other_pairs_Å": {"Al–Al": 3.62, "Pd–Pd": 3.65}, "lowest_mixture_of_other_formulas": [{"formula": "Cu5Al", "space_group": "P-62m", "share_of_atoms": 0.75, "formation_energy_eV_per_atom": -0.137, "structure_is_from": "Alexandria"}, {"formula": "PdAl", "space_group": "P2_13", "share_of_atoms": 0.25, "formation_energy_eV_per_atom": -0.926, "structure_is_from": "the Materials Project"}], "energy_above_that_mixture_meV_per_atom": 41}, "notes_on_the_results": {"notes": ["The relaxed crystal is itself among the listed phases, one from Alexandria.", "No lower state came from starting with parallel spins."]}, "run_times": {"relaxation_and_ground_state": ["The learned potential PET-MAD, first guess at the structure, which DFT may not use (16 atoms): 10 s on 4 vCPUs (Intel Xeon).", "r²SCAN single point, 5 runs (16 atoms): from 15 s (180 k-points, light settings) to 51 s (180 k-points, spin-polarised, light settings) on 4 vCPUs (Intel Xeon), summing to 2.7 min.", "r²SCAN relaxation (16 atoms, 180 k-points, 4 steps): 15 s on 16 vCPUs (Intel Xeon Platinum 8259CL).", "r²SCAN single point with band energies (16 atoms, 216 k-points, bands at 225 k-points): 24 s on 16 vCPUs (Intel Xeon).", "Together these used 22 vCPU-minutes."]}}